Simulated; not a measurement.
{"formula": "Ga2TeS2", "space_group": "I4_1md", "property": "point defect", "of": {"defect": "F on Te's site"}, "method": {"name": "DD-RSH-CAM supercell at one k-point, with the atoms held where r²SCAN+rVV10 left them after a search in PBEsol, and corrected for its size", "program": "VASP 6.6.1, with our DFT code for the band gap and the permittivities, and pydefect 0.10.1 for the correction", "known_error": "Seventeen donors' levels were 0.19 eV from measured ones on average, but the six deeper than 0.1 eV were 0.4 off and the worst 1.7."}, "notes": ["Charges from +1 to −1 were calculated, in a supercell of 50 atoms whose images lie 10.1 Å apart. There, at one mean-value k-point, away from Γ, VASP relaxed ten defect structures with PBEsol, and then, with r²SCAN+rVV10, the best at each charge that the defect held. A relaxation stops, often at its first step in the second functional, once it is predicted to gain under 4 meV more in the first or 8 meV in the second, and that gain is counted. One that runs out of steps may have up to 50 meV left. The size correction (after Kumagai and Oba) uses a static permittivity of 7.4 to 9.1 by axis.", "Only the nearest neighbours are listed, so longer bonds may be left out.", "The remaining notes are on the crystal's structure and ground state.", "The gap in r²SCAN+rVV10 is typically 20 to 30% too narrow, by our tests.", "With spin–orbit coupling a gap in r²SCAN+rVV10 is usually too narrow, so it needn't be nearer the real one than the gap without."], "caution": "Some of these results are doubtful; see the notes after them.", "values": {"host_band_gap_eV": 3.48, "stable_charges": [1, 0, -1], "transition_levels": [{"charges": "+1/0", "above_valence_band_eV": 1.71, "below_conduction_band_eV": 1.77}, {"charges": "0/-1", "above_valence_band_eV": 1.89, "below_conduction_band_eV": 1.6}]}, "structure": {"cell": {"a": 7.079, "c": 10.117}, "sites": [["Ga", "8b", 0, 0.2222, 0], ["Te", "4a", 0, 0, 0.5883], ["S", "8b", 0, 0.2579, 0.2248]], "relaxed_in": "r²SCAN+rVV10", "starting_structure": "a calculated one from the Materials Project"}, "ground_state": {"method": "r²SCAN+rVV10", "program": "our DFT code", "energy_above_hull_meV_per_atom": 0, "magnetic_order": "none"}, "notes_on_the_results": {"notes": ["VASP then ran DD-RSH-CAM on three of the defect's structures and on the perfect cell, with the atoms held. Those are the states that were stable in r²SCAN or might become so, and the hybrid hasn't tested any other charge. The valence-band top is the perfect cell's highest level, moved by r²SCAN's step from its k-point to the true top, and the gap of 3.5 eV is DD-RSH-CAM's by our DFT code. These values leave out spin–orbit coupling, which narrows the ground state's gap by 0.12 eV. DD-RSH-CAM's share of exact exchange falls from 100% at short range to 17% at long range, which is the inverse of the crystal's electronic permittivity, and is half way between at 0.4 Å.", "As the Fermi level rises through the gap, the defect's charge goes from +1 to 0, then −1. (+1/0) lies 1.71 eV above the valence-band top and 1.77 eV below the conduction-band bottom. (0/−1) lies 1.89 eV above the valence-band top and 1.60 eV below the conduction-band bottom.", "Counting from the valence-band top, the study from r²SCAN+rVV10's energies, in HSE06's gap of 3.0 eV, has (+1/0) at 1.32 eV; (0/−1) at 1.55 eV. That puts (+1/0) 1.70 eV and (0/−1) 1.47 eV below HSE06's conduction-band bottom.", "At a charge of +1, it has 2 Ga at 2.01 Å, where Te had 2 Ga at 2.56 Å, and lies 1.2 Å off the site. At a charge of 0, with one unpaired electron and 54% of the atoms' spin on one Ga, it has 2 Ga at 1.83 to 2.45 Å, where Te had 2 Ga at 2.56 Å, and lies 1.1 Å off the site. At a charge of −1, it has 1 Ga at 1.80 Å, where Te had 2 Ga at 2.56 Å (of which 1 Ga is now 2.98 Å away), and lies 1.2 Å off the site.", "At a charge of 0, DD-RSH-CAM leaves a force of 1.0 eV/Å, net of any in the perfect cell, on an atom, so that state might gain up to some tenths of an eV by relaxing.", "The charge 0 is stable by only 0.09 eV, which is within this method's error, so it may not be stable at all."]}, "run_times": {"this_property": ["Our DFT code, r²SCAN DFPT permittivity and Born charges with their ground state (10 atoms, 75 k-points, further k-points of its own for the field's response): 14 s on 16 vCPUs (AMD EPYC).", "Our DFT code, RPA@r²SCAN dielectric matrix at one q-point with its ground state (10 atoms, 4 k-points, 1,058 empty bands, 150 eV screening cutoff): 38 s on 16 vCPUs (AMD EPYC).", "Our DFT code, DD-RSH-CAM single point (10 atoms, 75 k-points): 79 s on 16 vCPUs (AMD EPYC).", "Our DFT code, DD-RSH-CAM's screened stand-in single point with band energies (10 atoms, 75 k-points, bands at 2 k-points): 1.7 min on 16 vCPUs (AMD EPYC).", "Our DFT code, r²SCAN single point, 2 runs (10 atoms): 7 s (75 k-points) and 13 s (144 k-points) on 4 vCPUs.", "Our DFT code, r²SCAN single point with band energies, 3 runs (10 atoms, 75 k-points): from 12 s (bands at 4 k-points) to 16 s (bands at 43 k-points) on 4 vCPUs, summing to 42 s.", "Our DFT code, HSE06 single point with band energies (10 atoms, 75 k-points, bands at 2 k-points): 81 s on 16 vCPUs (AMD EPYC).", "Our DFT code, r²SCAN DFPT Γ-point phonons, permittivity and Born charges with their ground state (10 atoms, 75 k-points, further k-points of its own for the field's response): 33 s on 16 vCPUs (AMD EPYC).", "pydefect, finite-size charge corrections, 11 runs: 2 to 4 s each on 4 vCPUs, summing to 34 s.", "Its runs, timed or not, include those on the perfect crystal, and the semilocal search for the defect's structures."]}}